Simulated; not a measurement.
{"reaction": "InHF2 → InHF + F", "what": "Loss of F from difluorohydridoindium as a radical, in the gas", "about": "Each species is calculated as one uncharged molecule in vacuum, in its lowest form found, whatever its form in a real solid, liquid or vapour. Molecules are chosen to fill series, and some have never been made.", "series": ["Loss of F from MHF2 as a radical, in the gas", "Loss of X from InHX2 as a radical, in the gas", "Loss of F from InF2Z as a radical, in the gas", "Loss of F from InFₙH₃₋ₙ as a radical, in the gas"], "method": {"program": "The DFT code, in Gaussian basis sets, with all electrons and scalar relativity (X2C).", "structures": "Shapes, conformers and spins were searched with the learned potential OrbMol-v2. The lowest few of each spin were then relaxed in PBE0-D3(BJ), which also gave the harmonic vibrations. That used x2c-TZVPPall on C and H, and the energies' basis on other atoms.", "energies": "Single points on those structures, each with a search for lower electronic states, in x2c-TZVPPall (quadruple zeta from K on) with added diffuse functions, and with no counterpoise correction. Open shells are unrestricted, and so is a singlet where that lowers it. Each species has the spin that is lowest in ωB97M-V, which is the main method. ωB97M(2) is a double hybrid.", "CCSD(T)": "On restricted Hartree–Fock orbitals, in x2c-TZVPPall, plus MP2's change on going to x2c-QZVPPall with added diffuse functions. Hf to Hg instead have cc-pwCVTZ-PP and cc-pwCVQZ-PP, with core potentials. The valence is correlated, with any shells just under it, and the rest is frozen. It isn't extrapolated to a complete basis.", "thermal_terms": "An ideal gas at 1 bar, of rigid rotors with PBE0-D3(BJ)'s unscaled harmonic vibrations. The entropy of modes under about 100 cm⁻¹ is damped by Grimme's formula. Only one conformer counts, so entropies and free energies of floppy molecules are rough. All the methods share these terms, and the spin–orbit shift.", "charges_and_bond_orders": "Intrinsic charges and spin populations come from the DFT code's own form of intrinsic atomic orbitals, and bond orders are Wiberg–Mayer indices in similar orbitals.", "spin_orbit_coupling": "Its shift is that of self-consistent two-component PBE0, in a triple-zeta basis with spin–orbit core potentials on heavy atoms. A light degenerate radical has its first-order lowering instead, and a free F, Cl or Br atom has its hydride's shift plus that lowering (an atom's from the DFT code's built-in PBE atom)."}, "check_against_measurements": "This reaction counts as unchecked, as the check had too few cases like it. On 36 measured main-group bond enthalpies (nearly all to H, halogens or alkyls, and none of them to Ga or In), ωB97M-V is off by a mean of 10 kJ/mol (3.1%), and passes the marks that were set beforehand.", "check_of_the_search": "Of 139 random reactions that were searched again, with 2.5 times the effort and other random starts, 0 of 263 species and 2 of 32 saddles came out over 4 kJ/mol lower. The largest fall in a barrier was 41 kJ/mol (13%). The reaction enthalpies moved by a mean of 0.1 kJ/mol (0.04%). That leaves out 1 whose repeat hadn't ended.", "products_less_reactants": {"enthalpy_at_298_K_kJ_per_mol": {"ωB97M-V": 467.6, "PBE0-D3(BJ)": 450.2, "r²SCAN-D4": 459.0, "ωB97M(2)": 465.5, "CCSD(T)": 464.0}, "agreement": "The 5 values agree on its sign. They span 17 kJ/mol, or 4% of ωB97M-V's.", "its_parts_kJ_per_mol": {"ωB97M-V electronic energy": 475.4, "spin–orbit shift": -1.8, "PBE0-D3(BJ) zero-point energy": -9.8, "heating to 298 K": 3.7}, "PBE0-D3(BJ)_entropy_at_298_K_J_per_mol_K": 136, "ωB97M-V_Gibbs_energy_at_1_bar_kJ_per_mol": {"298 K": 427, "500 K": 399, "700 K": 371}, "D3(BJ)_dispersion's_part_of_PBE0's_value_kJ_per_mol": 1.1}, "the_broken_bond_in_PBE0-D3(BJ)": {"ligand": "F", "distances_Å": {"In–F": 1.935}, "bond_order": 0.65, "relaxed_force_constant_N_per_m": 343, "ligand's_intrinsic_charge_e": -0.61, "ligand's_Bader_charge_e": -0.72, "electronic_energy_to_part_the_unrelaxed_fragments_kJ_per_mol": 466, "their_relaxation_afterwards_kJ_per_mol": {"the rest": -10, "the ligand": 0}}, "ceilings_on_the_rate": {"method": "A rough ceiling, as no path was searched: the equilibrium constant, times the rate at which the two products would rejoin if every collision of hard spheres 5 Å across did so, and at most kT/h. A barrier to rejoining, a change of spin or the need to line up makes the real rate lower, perhaps by powers of ten. It's the forward rate alone, in the high-pressure limit, so a small molecule at a reactor's pressure can be far slower, and a surface far faster. The rates aren't checked against measurements, and an error of 10 kJ/mol changes one 8-fold at 300 °C. The methods share their entropies, whose error can be tenfold too, and isn't in the spread.", "200 °C": {"log10_of_the_rate_per_s": {"ωB97M-V": -34.5, "PBE0-D3(BJ)": -32.6, "r²SCAN-D4": -33.5, "ωB97M(2)": -34.3, "CCSD(T)": -34.1}, "spread_across_methods_in_powers_of_ten": 1.9, "in_ωB97M-V": {"set_by": "the products' parting", "ΔH_kJ_per_mol": 468, "log10_of_the_prefactor_of_exp(−ΔH/RT)_per_s": 17.2}}, "300 °C": {"log10_of_the_rate_per_s": {"ωB97M-V": -25.5, "PBE0-D3(BJ)": -23.9, "r²SCAN-D4": -24.7, "ωB97M(2)": -25.3, "CCSD(T)": -25.2}, "spread_across_methods_in_powers_of_ten": 1.6, "in_ωB97M-V": {"set_by": "the products' parting", "ΔH_kJ_per_mol": 468, "log10_of_the_prefactor_of_exp(−ΔH/RT)_per_s": 17.2}}, "400 °C": {"log10_of_the_rate_per_s": {"ωB97M-V": -19.2, "PBE0-D3(BJ)": -17.9, "r²SCAN-D4": -18.5, "ωB97M(2)": -19.0, "CCSD(T)": -18.9}, "spread_across_methods_in_powers_of_ten": 1.4, "in_ωB97M-V": {"set_by": "the products' parting", "ΔH_kJ_per_mol": 468, "log10_of_the_prefactor_of_exp(−ΔH/RT)_per_s": 17.1}}}, "species": [{"species": "InHF2", "name": "difluorohydridoindium", "formula": "HF2In", "spin": "singlet", "starts_relaxed": {"by the learned potential": 16, "by DFT, until clearly higher": 3}, "in_PBE0-D3(BJ)": {"bonds_to_the_centre": [{"ligand": "H", "count": 1, "distances_Å": {"In–H": 1.682}, "bond_order": 0.91, "relaxed_force_constant_N_per_m": 217, "ligand's_intrinsic_charge_e": -0.16}, {"ligand": "F", "count": 2, "distances_Å": {"In–F": 1.935}, "bond_order": 0.65, "relaxed_force_constant_N_per_m": 343, "ligand's_intrinsic_charge_e": -0.61}], "angles_degrees": {"F–In–F": [107], "F–In–H": [127]}, "centre's_charge_e": {"intrinsic": 1.37, "Bader": 1.69}, "dipole_moment_D": 3.57, "highest_filled_level_eV": -9.99, "orbital_gap_eV": 8.09, "zero_point_energy_kJ_per_mol": 24.5, "entropy_at_298_K_J_per_mol_K": 292, "strongest_harmonic_infrared_bands_[cm⁻¹,km/mol]": [[152, 26], [399, 182], [609, 122], [1933, 44]], "atoms_Å": "In 0.000 0.000 0.000; H 0.276 0.973 -1.345; F 1.241 -0.358 1.441; F -1.619 -0.978 0.407"}}, {"species": "InHF", "name": "fluorohydridoindium", "formula": "HFIn", "spin": "doublet", "⟨S²⟩_in_ωB97M-V": 0.757, "starts_relaxed": {"by the learned potential": 8, "by DFT, until clearly higher": 3}, "in_PBE0-D3(BJ)": {"bonds_to_the_centre": [{"ligand": "H", "count": 1, "distances_Å": {"In–H": 1.778}, "bond_order": 0.88, "relaxed_force_constant_N_per_m": 135, "ligand's_intrinsic_charge_e": -0.15}, {"ligand": "F", "count": 1, "distances_Å": {"In–F": 1.97}, "bond_order": 0.65, "relaxed_force_constant_N_per_m": 294, "ligand's_intrinsic_charge_e": -0.62}], "angles_degrees": {"F–In–H": [114]}, "centre's_charge_e": {"intrinsic": 0.77, "Bader": 1.03}, "centre's_intrinsic_spin_population": 0.69, "dipole_moment_D": 3.01, "highest_filled_level_eV": -6.45, "orbital_gap_eV": 3.03, "zero_point_energy_kJ_per_mol": 14.8, "entropy_at_298_K_J_per_mol_K": 269, "strongest_harmonic_infrared_bands_[cm⁻¹,km/mol]": [[402, 48], [554, 98], [1516, 136]], "atoms_Å": "In 0.000 0.000 0.000; H 0.835 0.392 -1.520; F 1.064 -1.116 1.226"}}, {"species": "F", "name": "fluorine atom", "formula": "F", "smiles": "[F]", "spin": "doublet", "⟨S²⟩_in_ωB97M-V": 0.752}], "run_times": ["search over shapes, conformers and spins, with the learned potential OrbMol-v2, 2 runs (3 to 4 atoms): 8 to 17 s each on 4 vCPUs (AMD EPYC).", "PBE0-D3(BJ) relaxations and vibrations, in the DFT code, 3 runs (1 to 4 atoms): 4 to 123 s each on 4 vCPUs (AMD EPYC).", "single points in four functionals, with PBE0's charges and bond orders, in the DFT code, 3 runs (1 to 4 atoms): 3 to 38 s each on 4 vCPUs (AMD EPYC).", "PBE0 single points without and with spin–orbit coupling, in the DFT code, 3 runs (2 to 4 atoms): 3 to 10 s each on 4 vCPUs (AMD EPYC).", "CCSD(T) in a triple-zeta basis, and MP2 in a quadruple-zeta one, in the DFT code (4 atoms): 12 s on 8 vCPUs (AMD EPYC).", "CCSD(T) in a triple-zeta basis, and MP2 in a quadruple-zeta one, in the DFT code, 2 runs (1 to 3 atoms): 4 to 12 s each on 4 vCPUs (AMD EPYC).", "PBE0-D3(BJ) single points of the two unrelaxed fragments, in the DFT code (3 atoms): 9 s on 4 vCPUs (AMD EPYC)."]}